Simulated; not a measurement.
{"formula": "Ni11Ge2Se4", "space_group": "P4mm", "property": "one free layer's structure and bands, and the energy to peel it off the crystal", "method": {"name": "r²SCAN+rVV10", "program": "dft", "known_error": "Layers with moments or a Hubbard U are all but untested against measurement, and in our tests of r²SCAN+rVV10 on others its exfoliation energies lay within the wide scatter of measurements for three crystals and 35% under the one measurement for a fourth, and of gapless layers only graphene has been compared, whose work function it put 0.3 eV too low."}, "notes": ["The layer is polar, so its work functions are for its lower face and then its upper one, by the heights in its structure.", "The layer's values leave out spin–orbit coupling.", "The free layer keeps the order of spins that it has within the crystal, and no other was tried.", "r²SCAN can give a metal moments that the real one lacks, so the layer's may be false, and so may the bands that it has with them.", "The shortest contact between the crystal's layers is Se–Se.", "The layer was relaxed with about 14 Å of vacuum between its images, keeping its symmetry, and wasn't tested for distortions or unstable vibrations. Its cell is converged to about 0.3% by its stress, with any steps made between relaxations in fixed cells.", "The space group and the ground state are the bulk crystal's, as are the sizes of the errors in the later notes, though their warnings about the method hold for the layer too."], "caution": "The crystal's structure or ground state is in some doubt; see the notes after the results.", "structure": {"free_layer": {"layer_group_in_its_standard_setting": "p4mm", "cell": {"a": 3.572, "b": 3.572, "gamma": 90.0}, "columns": ["element", "x", "y", "height_Å", "moment_within_its_sphere_μB"], "atoms": [["Ni", 0.0, 0.5, -6.29, -0.31], ["Ni", 0.5, 0.0, -6.29, -0.31], ["Ni", 0.0, 0.0, -4.565, 0.01], ["Ni", 0.0, 0.5, -2.833, 0.25], ["Ni", 0.5, 0.0, -2.833, 0.25], ["Ni", 0.0, 0.0, 0.902, 0.07], ["Ni", 0.0, 0.5, 2.826, -0.15], ["Ni", 0.5, 0.0, 2.826, -0.15], ["Ni", 0.5, 0.5, 4.564, -0.06], ["Ni", 0.0, 0.5, 6.29, 0.24], ["Ni", 0.5, 0.0, 6.29, 0.24], ["Ge", 0.5, 0.5, -4.56, 0.0], ["Ge", 0.0, 0.0, 4.539, 0.0], ["Se", 0.0, 0.0, -7.765, -0.04], ["Se", 0.0, 0.0, -1.369, 0.04], ["Se", 0.5, 0.5, 1.21, -0.01], ["Se", 0.5, 0.5, 7.765, 0.04]], "relaxed_in": "r²SCAN+rVV10"}, "bulk_crystal": {"cell": {"a": 3.572, "c": 18.1}, "sites": [["Ni", "1a", 0, 0, 0], ["Ni", "1a", 0, 0, 0.302], ["Ni", "1b", 0.5, 0.5, 0.5043], ["Ni", "2c", 0.5, 0, 0.0956], ["Ni", "2c", 0.5, 0, 0.4084], ["Ni", "2c", 0.5, 0, 0.5996], ["Ni", "2c", 0.5, 0, 0.9046], ["Ge", "1a", 0, 0, 0.503], ["Ge", "1b", 0.5, 0.5, 1], ["Se", "1a", 0, 0, 0.1765], ["Se", "1a", 0, 0, 0.8231], ["Se", "1b", 0.5, 0.5, 0.3191], ["Se", "1b", 0.5, 0.5, 0.681]], "relaxed_in": "r²SCAN+rVV10", "starting_structure": "a calculated one from the Materials Project"}}, "values": {"exfoliation_energy_meV_per_Å2": 30.9, "exfoliation_energy_meV_per_atom": 23, "layer_band_gap_eV": 0.0, "layer_states_at_fermi_level_per_eV_per_atom": 0.45, "layer_work_function_eV": [4.76, 4.87], "layer_step_in_vacuum_level_eV": 0.11, "layer_magnetic_order": "ferrimagnetic", "layer_net_moment_μB_per_formula_unit": 0.12, "layer_thickness_between_outermost_nuclei_Å": 15.53, "layer_strain_when_freed_percent": 0.0, "layer_spacing_in_the_crystal_Å": 18.1, "shortest_contact_between_layers_Å": 3.6}, "ground_state": {"method": "r²SCAN+rVV10", "program": "dft", "energy_above_hull_meV_per_atom": 24, "magnetic_order": "ferrimagnetic", "kind_of_order_is_decided_in_this_method": false}, "notes_on_the_results": {"notes": ["The remaining notes are on the crystal's structure and ground state.", "The magnetic order is undecided, since the lowest states are too close to rank with confidence. DFT often gives a metal weak moments that the real one lacks, so this one's may not be real."]}, "run_times": {"this_property": ["r²SCAN+rVV10 single point (17 atoms, 1,024 k-points, spin-polarised): 7 s on one H100 GPU.", "r²SCAN+rVV10 single point (17 atoms, 256 k-points, spin-polarised, cell with vacuum): 3.8 min on 4 vCPUs (Intel Xeon 6975P-C).", "r²SCAN+rVV10 single point, 2 runs (17 atoms, spin-polarised): 85 s (256 k-points, cell with vacuum) and 3.5 min (1,024 k-points) on 16 vCPUs.", "r²SCAN+rVV10 relaxation in a fixed cell (17 atoms, 256 k-points, spin-polarised, cell with vacuum, 4 steps): 55 s on 16 vCPUs (AMD EPYC).", "r²SCAN+rVV10 relaxation in a fixed cell (17 atoms, 256 k-points, spin-polarised, cell with vacuum, 4 steps): 6 s on one H100 GPU.", "r²SCAN+rVV10 single point with band energies (17 atoms, 256 k-points, bands at 96 k-points, spin-polarised, cell with vacuum): 49 s on 16 vCPUs (AMD EPYC).", "Together these used 2.0 vCPU-hours and 13 s of an H100."]}}